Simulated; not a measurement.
{"formula": "V8Sn", "space_group": "I4/mmm", "property": "a calculation that gave no result", "of": {"calculation": "magnetocrystalline anisotropy", "settings": {"functional": "r2SCAN", "self-consistent": false}}, "method": {"name": "magnetocrystalline anisotropy, for the crystal as relaxed in r²SCAN", "program": "dft"}, "caution": "The crystal's structure or ground state is in some doubt; see the notes after the results.", "structure": {"cell": {"a": 9.125, "c": 3.079}, "sites": [["V", "8h", 0.3219, 0.3219, 0], ["V", "8i", 0.3402, 0, 0], ["Sn", "2a", 0, 0, 0]], "relaxed_in": "r²SCAN", "starting_structure": "a calculated one from the Alexandria database"}, "ground_state": {"method": "r²SCAN", "program": "dft", "energy_above_hull_meV_per_atom": 32, "magnetic_order": "antiferromagnetic", "kind_of_order_is_decided_in_this_method": false}, "notes_on_the_results": {"notes": ["The anisotropy is not settled, since the spins' response to spin–orbit coupling comes out unstable. An unstable response may be the method's fault, or the calculated collinear order may be no minimum.", "The remaining notes are on the crystal's structure and ground state.", "The magnetic order is undecided, since the lowest states are too close to rank with confidence. Only some starts reach its moments, and DFT often gives such a metal moments that the real one lacks, so this one's may not be real."]}, "run_times": {"this_calculation": ["r²SCAN single point with force-theorem magnetic anisotropy, stopped by an error, 3 runs (18 atoms, 180 k-points, spin-polarised): 1.7 to 4.2 min each on 16 vCPUs (AMD EPYC), summing to 7.8 min."]}}